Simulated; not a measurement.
{"formula": "Cr5Si3", "space_group": "I4/mcm", "property": "a calculation that gave no result", "of": "relaxed structure and ground state", "method": {"name": "r²SCAN", "program": "ABINIT 10.8.3", "in_general": "The crystal is relaxed with density functional theory in ABINIT, a plane-wave PAW code, using r²SCAN, a meta-GGA functional, with spin. DFT starts from a learned potential's guess (PET-MAD or PET-OMat) where that lies near the starting structure, and from the starting structure too where the guess goes far. A few collinear magnetic orders are tried wherever a moment survives, and the relaxation keeps the starting symmetry unless such an order lowers it. All this is at 0 K, for perfectly ordered crystals, without zero-point energy, spin–orbit coupling, a Hubbard U or long-range dispersion forces. ABINIT's PAW files are the JTH set, which was made with PBE."}, "notes": ["Its times may leave out other runs that it had begun."], "structure": {"relaxed_in": null, "starting_structure": "a measured one from the Crystallography Open Database", "before_relaxation": {"space_group": "I4/mcm", "cell": {"a": 9.17, "c": 4.636}, "sites": [["Cr", "4b", 0, 0.5, 0.25], ["Cr", "16k", 0.075, 0.224, 0], ["Si", "4a", 0, 0, 0.25], ["Si", "8h", 0.165, 0.665, 0]]}}, "notes_on_the_results": {"notes": ["It was stopped before it finished."]}, "run_times": {"this_calculation": ["ABINIT, r²SCAN single point, 35 runs: from 8.1 min (16 atoms, 160 k-points, light settings) to 7.1 h (16 atoms, 160 k-points, spin-polarised, light settings) on 16 vCPUs, summing to 64 h.", "The learned potential PET-OMat, finite-difference Hessian to precondition DFT's relaxation (16 atoms): 8 s on 4 vCPUs (AMD EPYC).", "ABINIT, r²SCAN relaxation (16 atoms, 160 k-points, spin-polarised, 4 steps): 3.6 h on 16 vCPUs (AMD EPYC).", "ABINIT, r²SCAN single point, unfinished, 17 runs (16 atoms, 160 k-points, spin-polarised, light settings): 8.0 h each on 16 vCPUs, summing to 136 h.", "ABINIT, r²SCAN single point, with its SCF unconverged, 9 runs (16 atoms, 160 k-points, spin-polarised, light settings): 4.9 to 8.0 h each on 16 vCPUs, summing to 62 h.", "ABINIT, check of an input that wasn't run, unfinished, 9 runs: 2 to 3 s each on 16 vCPUs, summing to 19 s.", "Together these used 4244 vCPU-hours."]}}